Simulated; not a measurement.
{"formula": "VP2S6", "space_group": "P1", "property": "band gap", "method": {"name": "HSE06, without phonons or spin–orbit coupling", "program": "dft", "known_error": "In our tests on 44 magnetic insulators of 3d metals, HSE06 missed the measured gap, mostly an edge of absorption, by 0.7 eV on average, and was usually too wide."}, "notes": ["The least direct gap is taken within one spin.", "HSE06's band edges were sought on its k-mesh, at points where the ground state's bands lie at or near their edges, and where its own levels pointed to a narrower gap. So a place that symmetry doesn't fix is usually taken from those bands, and is only rough.", "HSE06 can open a false gap in a magnetic chalcogenide, pnictide or intermetallic compound of V, Cr, Fe, Co or Ni that is really a metal, or make a real gap far too wide: in one of our tests three times the measured one.", "Coordinates of k are in the reciprocal axes of the conventional cell.", "The remaining notes are on the crystal's structure and ground state.", "r²SCAN+rVV10 can choose the wrong magnetic order, or give one to a crystal that really has none."], "caution": "The crystal's structure or ground state is in some doubt; see the notes after the results.", "structure": {"cell": {"a": 5.891, "b": 5.93, "c": 7.114, "alpha": 66.01, "beta": 66.42, "gamma": 60.23}, "sites": [["V", "1a", 0, 0, 0], ["P", "1a", 0.6257, 0.5886, 0.1708], ["P", "1a", 0.7286, 0.7024, 0.8281], ["S", "1a", 0.0743, 0.3784, 0.7511], ["S", "1a", 0.2483, 0.8756, 0.2486], ["S", "1a", 0.4088, 0.7568, 0.7513], ["S", "1a", 0.6279, 0.2146, 0.2486], ["S", "1a", 0.7944, 0.0403, 0.7505], ["S", "1a", 0.9165, 0.5908, 0.2485]], "relaxed_in": "r²SCAN+rVV10", "starting_structure": "a calculated one from the Alexandria database"}, "values": {"band_gap_eV": 1.24, "gap_type": "indirect", "valence_top_at": "near k = (0.58, 0.43, 0.03)", "conduction_bottom_at": "near k = (0.55, 0.24, 0.26)", "least_direct_gap_eV": 1.32, "least_direct_gap_at": "near k = (0.61, 0.25, 0.23)"}, "ground_state": {"method": "r²SCAN+rVV10", "program": "dft", "energy_above_hull_meV_per_atom": 35, "band_gap_eV": 0.38, "magnetic_order": "ferromagnetic", "kind_of_order_is_decided_in_this_method": false}, "notes_on_the_results": {"notes": ["Both edges belong to the majority spin.", "The remaining notes are on the crystal's structure and ground state.", "The crystal's relaxation began in space group R3 with 9 atoms in the primitive cell, and didn't keep that symmetry."]}, "run_times": {"this_property": ["HSE06 single point with band energies (9 atoms, 48 k-points, bands at 11 k-points, spin-polarised): 45 s on 16 vCPUs (AMD EPYC)."]}}